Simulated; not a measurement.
{"formula": "Cs2LaPuS4", "space_group": "P2/m", "property": "refractive index and optical absorption", "method": {"name": "r²SCAN+rVV10 by independent particles, moved to HSE06's gap, without excitons, local fields, phonons or spin–orbit coupling", "program": "dft", "known_error": "We have no test on magnets, and in our tests on 54 other crystals with direct gaps over 1.2 eV, it missed the refractive index measured below the gap by 3% on average."}, "notes": ["Spin–orbit coupling, which is left out, splits a partly filled f shell, and may change the gap and this spectrum markedly.", "The onsets share the error of HSE06's gap. We have no test on such magnets, and in our tests on four magnetic dioxides of actinides HSE06 missed the measured gap by 0.3 eV on average.", "Coordinates of k are in the reciprocal axes of the conventional cell.", "The remaining notes are on the crystal's structure and ground state.", "A partly filled 5f shell has several states in r²SCAN, and a calculation can end in one that is up to 0.1 eV per atom above the lowest, with another gap and another ranking of the magnetic orders.", "r²SCAN puts the filled 5f levels of plutonium too high and the empty ones too low, so the real gap may be much wider than r²SCAN's.", "With spin–orbit coupling a gap in r²SCAN+rVV10 is usually too narrow, so it needn't be nearer the real one than the gap without.", "r²SCAN+rVV10 can choose the wrong magnetic order, or give one to a crystal that really has none."], "caution": "Some of these results are doubtful; see the notes after them.", "values": {"refractive_index_at_long_wavelengths": 2.14, "electronic_permittivity": 4.58, "refractive_index_at_589_nm": 2.27, "refractive_index_at_589_nm_by_polarisation": {"nearly perpendicular to the ab plane": 2.14, "at 4° from a": 2.3, "along b": 2.35}, "birefringence_at_long_wavelengths": 0.134, "birefringence_at_589_nm": 0.213, "abbe_number": null, "onset_of_direct_absorption_at_1_per_μm_eV": 2.43, "onset_above_band_gap_eV": 0.34, "onset_of_direct_absorption_at_10_per_μm_eV": 4.02, "direct_absorption_at_589_nm_per_μm": 0, "efficiency_of_an_ideal_solar_cell_0.5_μm_thick_by_direct_absorption_percent": 12.8}, "structure": {"cell": {"a": 7.331, "b": 4.258, "c": 8.378, "beta": 107.02}, "sites": [["Cs", "1a", 0, 0, 0], ["Cs", "1e", 0.5, 0.5, 0], ["La", "1f", 0, 0.5, 0.5], ["Pu", "1g", 0.5, 0, 0.5], ["S", "2m", 0.236, 0, 0.6884], ["S", "2n", 0.2792, 0.5, 0.3151]], "relaxed_in": "r²SCAN+rVV10", "starting_structure": "a calculated one from the Alexandria database"}, "ground_state": {"method": "r²SCAN+rVV10", "program": "dft", "energy_above_hull_meV_per_atom": 4, "magnetic_order": "ferromagnetic", "kind_of_order_is_decided_in_this_method": false}, "notes_on_the_results": {"notes": ["Every transition is moved up by 1.31 eV, which makes the least direct gap 2.12 eV, as in HSE06. The band gap in HSE06 is 2.10 eV, and without phonons nothing is absorbed between the two.", "The transition across r²SCAN+rVV10's least direct gap, at the zone-boundary point k = (0.5, 0.5, 0), is forbidden or nearly so: its Kane energy 2|p|²/m is under 0.01 eV. The first transition at that point whose mean Kane energy is 1 eV or more lies 1.43 eV higher.", "Direct absorption that is under 1 per μm, but can still matter in a thick piece, begins at the least direct gap of 2.12 eV.", "Some polarisation reaches 1 per μm at 2.31 eV, and at 2.63 eV all of them do, a spread of 0.31 eV. The first polarisation lies along b and the last at 4° from c, 90° apart. In between, the strongest absorption falls back to 1.3 per μm, at 2.40 eV.", "Up to 9 eV, the mean ε₂, smoothed by 0.1 eV, has peaks of 5.3 at 6.1 eV and 7.3 at 8.6 eV.", "The mean index rises by 0.1178 from 656 to 486 nm, for an Abbe number of 10.8, which doesn't count, since the crystal absorbs at or near those wavelengths.", "Sunlight (AM1.5G) offers 12.5 mA/cm² above the band gap of 2.10 eV, of which a film 500 nm thick on a mirror, with no reflection at its front, absorbs 7.8. With only the radiative loss of a perfect absorber with that gap, a film's efficiency would be 12.8%. That is as uncertain as the absorption near the edge.", "The shift exceeds the gap that it corrects, so the strength of the absorption near the edge is uncertain. Where that absorption is strong, the index is uncertain too, even at long wavelengths. In a magnet one shift for all transitions is crude, and those within an ion's own shell, which colour many such crystals, are missing. With Pu, spin–orbit coupling could lower the edge by anything from almost nothing to about 1.2 eV, and no value from this spectrum is corrected for that. If p, d or f levels of Pu form a band edge, spin–orbit coupling mixes them, which can brighten a weak or forbidden transition, though not one that parity forbids, and can shrink the spread between polarisations. r²SCAN+rVV10 misplaces the f levels of La and Pu, so the transitions from or to them are unreliable.", "The remaining notes are on the crystal's structure and ground state.", "The ground state's moments on plutonium are the spins alone, without the orbital moments that spin–orbit coupling brings. The real moments on plutonium, and their order, may be quite different, or they may vanish.", "The magnetic order is undecided, since the lowest states are too close to rank with confidence."]}, "run_times": {"this_property": ["HSE06 single point with band energies, 2 runs (8 atoms, 45 k-points, bands at 10 k-points, spin-polarised): 6.5 to 8.8 min each on 16 vCPUs (Intel Xeon).", "PBEsol+U single point, 2 runs (8 atoms, 12 k-points, spin-polarised): 15 to 21 s each on 4 vCPUs (Intel Xeon).", "PBEsol+U search for the lowest filling of the orbitals (8 atoms, 12 k-points, spin-polarised, light settings): 39 s on 4 vCPUs (Intel Xeon).", "r²SCAN+rVV10 single point with independent-particle optics, 2 runs (8 atoms, 160 k-points, spin-polarised): 43 s (1 k-point for the optics, 38 empty bands) and 7.1 min (68 empty bands, k·p interpolation between the k-points) on 16 vCPUs (Intel Xeon).", "Together these used 6.2 vCPU-hours."]}}